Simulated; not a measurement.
{"formula": "CaPtIn5", "space_group": "P4/mmm", "property": "plasma frequency and Fermi velocity", "method": {"name": "r²SCAN", "program": "The DFT code and BoltzTraP2 26.3.1", "known_error": "In our tests on 28 metals, its plasma frequencies missed the measured ones by 13% in the median and were mostly too high, most of all in the magnets Fe and FeSn, at 1.7 and 2.6 times the measured."}, "notes": ["BoltzTraP2 interpolated the bands from 312 irreducible k-points. The sums over the Fermi surface are at 300 K, without spin–orbit coupling. The plasma frequency is Drude's, unscreened. All electrons are taken to have one mean free path λ, which isn't calculated. Correlations that make electrons heavier are left out."], "structure": {"cell": {"a": 4.706, "c": 7.506}, "sites": [["Ca", "1a", 0, 0, 0], ["Pt", "1b", 0, 0, 0.5], ["In", "1c", 0.5, 0.5, 0], ["In", "4i", 0, 0.5, 0.298]], "relaxed_in": "r²SCAN", "starting_structure": "a calculated one from the Open Quantum Materials Database"}, "values": {"plasma_frequency_eV": 5.59, "rms_fermi_velocity_1e5_m_per_s": 9.52, "resistivity_times_mean_free_path_1e-16_ohm_m2": 15.8, "lowest_plasma_frequency_eV": 5.17, "highest_plasma_frequency_eV": 5.78, "resistivity_times_mean_free_path_along_best_axis_1e-16_ohm_m2": 14.9, "resistivity_times_mean_free_path_along_worst_axis_1e-16_ohm_m2": 18.0}, "ground_state": {"method": "r²SCAN", "program": "dft", "energy_above_hull_meV_per_atom": 16, "magnetic_order": "none"}, "notes_on_the_results": {"notes": ["The plasma frequency is 5.78 eV in the ab plane and 5.17 along c, with a root mean square of 5.59. On their own k-mesh, these sums have 0.31 states per eV and atom at the Fermi level.", "The resistivity times λ is 14.9 × 10⁻¹⁶ Ω m² in the ab plane and 18.0 along c, with a harmonic mean of 15.8."]}, "run_times": {"this_property": ["r²SCAN single point with band energies, 2 runs (7 atoms, 294 k-points): 17 s (bands at 56 k-points) and 23 s (bands at 128 k-points) on 4 vCPUs (AMD EPYC).", "r²SCAN single point with band energies, 3 runs (7 atoms, 294 k-points): from 10 s (bands at 312 k-points) to 16 s (bands at 320 k-points) on 16 vCPUs (AMD EPYC), summing to 42 s.", "BoltzTraP2, band interpolation and Boltzmann transport, 3 runs (7 atoms): from 11 s (4 bands, 56 irreducible k-points) to 18 s (5 bands, 312 irreducible k-points) on 4 vCPUs (Intel Xeon), summing to 44 s.", "Together these used 17 vCPU-minutes."]}}